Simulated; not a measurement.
{"formula": "LaScCu2Sn2", "space_group": "P-3m1", "property": "relaxed structure and formation energy", "method": {"name": "r²SCAN", "program": "dft", "known_error": "On alloys and other crystals with few anions or none in our tests, it missed measured formation enthalpies by 0.05 eV per atom and volumes by 1.5% on average. Its competing phases and elements may have used one too. Put on one zero, their energies agreed within 0.13 meV per atom in nine of ten, but about one magnetic run in fifty ended in another state."}, "notes": ["The values with spin–orbit coupling rest on a further run, with no atom moved. All the others leave it out.", "The hull is built from a list of measured and predicted phases of these elements, in the same method. Most of those were relaxed by a learned potential and then loosely by DFT, which in a few left the potential's cell as it was.", "In our tests the cohesive energies of 22 transition metals missed by 0.4 eV per atom on average, and a compound carries its elements' errors in proportion.", "The states at the Fermi level are averaged over about 0.1 eV.", "Our list of phases has no other structure of this formula, so none was compared.", "r²SCAN puts grey tin, the reference for Sn, about 0.1 eV per atom too far below white tin, the metal (against the real difference in Mehl et al., arXiv:2010.07168). So a metal's formation energy can be about 0.1 eV too high for each Sn atom, as our fit to measured intermetallics also finds, with a wide scatter. That changes its energy above the hull only where elemental Sn is a competing phase."], "structure": {"cell": {"a": 4.475, "c": 7.569}, "sites": [["La", "1a", 0, 0, 0], ["Sc", "1b", 0, 0, 0.5], ["Cu", "2d", "1/3", "2/3", 0.3367], ["Sn", "2d", "1/3", "2/3", 0.7242]], "relaxed_in": "r²SCAN", "before_relaxation": {"source": "a calculated one from the Open Quantum Materials Database", "space_group": "P3m1", "cell": {"a": 4.5, "c": 7.478}, "sites": [["La", "1a", 0, 0, 0], ["Sc", "1a", 0, 0, 0.4976], ["Cu", "1b", "1/3", "2/3", 0.3377], ["Cu", "1c", "2/3", "1/3", 0.7325], ["Sn", "1b", "1/3", "2/3", 0.7082], ["Sn", "1c", "2/3", "1/3", 0.2604]]}}, "values": {"formation_energy_eV_per_atom": -0.633, "energy_above_hull_meV_per_atom": 5, "cohesive_energy_eV_per_atom": 4.34, "band_gap_eV": 0.0, "states_at_fermi_level_per_eV_per_atom": 0.35, "unenhanced_sommerfeld_coefficient_mJ_per_K2_per_mol_of_atoms": 0.82, "density_g_per_cm3": 6.94, "volume_Å3_per_atom": 21.88, "magnetic_order": "none", "formation_energy_with_spin_orbit_eV_per_atom": -0.634, "band_gap_with_spin_orbit_eV": 0.0, "states_at_fermi_level_with_spin_orbit_per_eV_per_atom": 0.35, "dimensions_of_bonding": 3, "is_polar": false, "nearest_neighbours_Å": {"Cu–Sn": 2.62, "Sc–Cu": 2.86, "La–Sn": 3.32}, "neighbours": {"La": "6 Sn at 3.32 Å, 6 Cu at 3.63 Å and 2 Sc at 3.78 Å", "Sc": "6 Cu at 2.86 Å, 6 Sn at 3.09 Å and 2 La at 3.78 Å", "Cu": "4 Sn (3 at 2.62 and 1 at 2.93 Å), 3 Sc at 2.86 Å, 3 Cu at 3.58 Å and 3 La at 3.63 Å", "Sn": "4 Cu (3 at 2.62 and 1 at 2.93 Å), 3 Sc at 3.09 Å and 3 La at 3.32 Å"}, "lowest_mixture_of_other_formulas": [{"formula": "LaCuSn", "space_group": "P6_3/mmc", "share_of_atoms": 0.5, "formation_energy_eV_per_atom": -0.668, "structure_is_from": "the Materials Project"}, {"formula": "ScCuSn", "space_group": "F-43m", "share_of_atoms": 0.5, "formation_energy_eV_per_atom": -0.607, "structure_is_by_analogy": true}], "energy_above_that_mixture_meV_per_atom": 5}, "notes_on_the_results": {"notes": ["DFT reaches this structure both by itself and after a learned potential has taken the relaxation's first steps. No distortion of lower symmetry was looked for, except any that an order of spins or orbitals brings, so the crystal may be unstable against one.", "The crystal's relaxation began in space group P3m1 with 6 atoms in the primitive cell, and ended within 0.03 Å of the higher symmetry of space group P-3m1.", "The formation energy is relative to double hcp La, hcp Sc (ferromagnetic in r²SCAN, unlike the real metal; the moments lower that metal by about 40 meV per Sc atom), fcc Cu and grey Sn.", "The relaxed crystal is itself among the listed phases, one from OQMD.", "No lower state came from starting with parallel or opposed spins."]}, "run_times": {"relaxation_and_ground_state": ["The learned potential PET-MAD, first guess at the structure, which DFT may not use (6 atoms): 13 s on 4 vCPUs (Intel Xeon).", "r²SCAN single point, 7 runs: from 8 s (6 atoms, 288 k-points, light settings) to 20 s (12 atoms, 144 k-points, spin-polarised, light settings) on 4 vCPUs (AMD EPYC), summing to 1.8 min.", "r²SCAN single point, 2 runs (12 atoms, 144 k-points, spin-polarised, light settings): 15 to 22 s each on 16 vCPUs (AMD EPYC).", "r²SCAN relaxation, 2 runs (6 atoms): 24 s (144 k-points, 7 steps) and 38 s (375 k-points, 8 steps) on 4 vCPUs (AMD EPYC).", "r²SCAN relaxation (6 atoms, 847 k-points, 4 steps): 12 s on 16 vCPUs (AMD EPYC).", "r²SCAN single point with band energies (6 atoms, 450 k-points, bands at 202 k-points): 29 s on 4 vCPUs (AMD EPYC).", "r²SCAN single point with density of states (6 atoms, 196 k-points, 1,568-point k-mesh for the density of states): 16 s on 4 vCPUs (AMD EPYC).", "r²SCAN+SOC single point with density of states (6 atoms, 196 k-points, 1,568-point k-mesh for the density of states): 24 s on 16 vCPUs (AMD EPYC).", "Together these used 34 vCPU-minutes."]}}